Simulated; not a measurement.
{"formula": "HfZr2Rh", "space_group": "Cmcm", "property": "optical response and colour of a metal", "method": {"name": "r²SCAN", "program": "dft", "known_error": "In our tests on 21 metals, its reflectance near 633 nm missed the measured one by 4 percentage points in the median, but by 19 to 28 in copper, TiN and AuAl₂, and in an earlier test by 38 in VN."}, "notes": ["The spectrum is that of independent particles, without local fields or spin–orbit coupling. The free electrons' damping isn't calculated, but taken as 0.1 eV. The transitions between bands are smeared by 0.1 eV, and their lifetimes, which would smooth peaks and dips, are left out.", "A reflectance is a flat surface's at normal incidence, and the colour is that of its mirror reflection in daylight. They and ε are means over polarisations. The film is free-standing and has that mean ε, and the sunlight is AM1.5G. The sphere is far smaller than the wavelength, and a value for a range is a mean over photon energy.", "The lowest plasmon is taken as the first energy at which ε₁ rises through zero with an ε₂ under 2, or under 5 if that zero is sharp. The strongest peak of energy loss can lie far higher. Over 8 eV ε₁ often grazes zero, so the plasmon can be many eV wide, and another zero could have counted. Its energy hasn't been tested against measurement."], "values": {"unscreened_plasma_energy_of_free_electrons_eV": 3.19, "least_unscreened_plasma_energy_over_polarisations_eV": 2.93, "polarisation_of_plasmon_and_onset": "along a", "lowest_plasmon_eV": 13.97, "interband_onset_eV": null, "reflectance_percent": {"450 nm": 54, "550 nm": 59, "633 nm": 61, "650 nm": 61}, "permittivity_at_633_nm": {"ε1": -4.6, "ε2": 26}, "interband_ε2": {"0.5 eV": 87, "0.75 eV": 60, "1 eV": 45, "1.25 eV": 40, "1.5 eV": 34, "2 eV": 25, "3 eV": 16, "5 eV": 10}, "plasmonic_quality_−ε1/ε2_at_633_nm": 0.18, "colour_CIELAB": {"L*": 81, "a*": 0, "b*": 4, "C*": 4}, "sunlight_absorbed_by_an_opaque_piece_percent": 38, "daylight_through_a_10_nm_film_percent": 20, "width_of_hyperbolic_range_eV": 0.0, "absorption_of_a_small_sphere_in_water_um2_per_um3": {"400 to 700 nm": 14, "700 to 1350 nm": 3.9}, "mean_interband_ε2_from_800_to_2500_nm": 50}, "structure": {"cell": {"a": 3.27, "b": 10.742, "c": 9.368}, "sites": [["Hf", "4c", 0, 0.078, 0.25], ["Zr", "8f", 0, 0.369, 0.0485], ["Rh", "4c", 0, 0.7768, 0.25]], "relaxed_in": "r²SCAN", "starting_structure": "a calculated one from the Alexandria database"}, "ground_state": {"method": "r²SCAN", "program": "dft", "energy_above_hull_meV_per_atom": 30, "magnetic_order": "none"}, "notes_on_the_results": {"notes": ["The free electrons' plasma energy is 3.19 eV (3.5 along a, 2.9 along b and 3.1 along c). The plasmon is given for light polarised along a, where the crystal conducts best. With the transitions between bands, the lowest plasmon lies at 13.97 eV, where that polarisation's ε₁ rises through zero and ε₂, with the free electrons' part, is 1.0.", "For light polarised along a, the ε₂ of the transitions between bands is already over 1 at 0.3 eV, the lowest energy that is looked at, so no onset is given. A clear window, in which it stays under 1 just above the plasmon, is looked for only where the plasmon lies under 5 eV.", "At 633 nm, depending on the polarisation, it reflects 63% along a, 60% along b and 60% along c, a contrast of 3 points.", "The absorption of a small sphere of it in water has no strong, clear peak between 0.5 and 5 eV, but rises to 53 μm² per μm³ by 5 eV. The sphere's plasmon needs ε₁ near −3.5 and a small ε₂.", "From 0.97 eV to 1.68 eV, ε₁ is negative for one polarisation and positive for another, and that is the widest of several such stretches. But to count as hyperbolic it has to be larger in size than ε₂ in both, and no such range is 0.05 eV wide. Within that stretch it comes nearest at 1.24 eV, where ε is −8.9 + 45i along a, 1.2 + 41i along b and 5.7 + 34i along c."]}, "run_times": {"this_property": ["r²SCAN single point with independent-particle optics (8 atoms, 432 k-points, 216-point k-mesh for the optics, 157 bands, k·p interpolation between the k-points): 2.2 min on 4 vCPUs (AMD EPYC)."]}}